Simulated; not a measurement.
{"formula": "Rh4BeSi2", "space_group": "P4/mmm", "property": "relaxed structure and formation energy", "method": {"name": "r²SCAN", "program": "dft", "known_error": "On alloys and other crystals with few anions or none in our tests, it missed measured formation enthalpies by 0.05 eV per atom and volumes by 1.5% on average. Its competing phases and elements may have used any of our builds. Put on one zero, their energies agreed within 0.13 meV per atom in nine of ten, but about one magnetic run in fifty ended in another state."}, "notes": ["A learned potential took the relaxation's first steps, and DFT finished it. No distortion of lower symmetry was looked for, except any that an order of spins or orbitals brings, so the crystal may be unstable against one.", "The hull is built from a list of measured and predicted phases of these elements, in the same method. Most of those were relaxed by a learned potential and then loosely by DFT, which in a few left the potential's cell as it was.", "In our tests the cohesive energies of 22 transition metals missed by 0.4 eV per atom on average, and a compound carries its elements' errors in proportion.", "The states at the Fermi level are averaged over about 0.1 eV.", "A label such as Si1 counts that element's sites, in the structure's order.", "The formation energy is relative to fcc Rh, hcp Be and diamond Si.", "Our list of phases has no other structure of this formula, so none was compared."], "structure": {"cell": {"a": 3.984, "c": 5.615}, "sites": [["Rh", "4i", 0, 0.5, 0.2499], ["Be", "1a", 0, 0, 0], ["Si", "1b", 0, 0, 0.5], ["Si", "1c", 0.5, 0.5, 0]], "relaxed_in": "r²SCAN", "before_relaxation": {"source": "a guess, made by putting other elements into another crystal's structure, and relaxing or resizing it with learned potentials", "space_group": "P4/mmm", "cell": {"a": 3.978, "c": 5.614}, "sites": [["Rh", "4i", 0, 0.5, 0.2511], ["Be", "1a", 0, 0, 0], ["Si", "1b", 0, 0, 0.5], ["Si", "1c", 0.5, 0.5, 0]]}}, "values": {"formation_energy_eV_per_atom": -0.875, "energy_above_hull_meV_per_atom": 0, "cohesive_energy_eV_per_atom": 5.86, "band_gap_eV": 0.0, "states_at_fermi_level_per_eV_per_atom": 0.28, "unenhanced_sommerfeld_coefficient_mJ_per_K2_per_mol_of_atoms": 0.67, "density_g_per_cm3": 8.88, "volume_Å3_per_atom": 12.73, "magnetic_order": "none", "dimensions_of_bonding": 3, "is_polar": false, "nearest_neighbours_Å": {"Rh–Be": 2.44, "Rh–Si": 2.44}, "neighbours": {"Rh": "2 Be at 2.44 Å, 4 Si at 2.44 Å and 6 Rh (2 at 2.81 and 4 at 2.82 Å)", "Be": "8 Rh at 2.44 Å and 6 Si (2 at 2.81 and 4 at 2.82 Å)", "Si1": "8 Rh at 2.44 Å and 2 Be at 2.81 Å", "Si2": "8 Rh at 2.44 Å and 4 Be at 2.82 Å"}, "shortest_distances_of_other_pairs_Å": {"Si–Si": 3.98, "Be–Be": 3.98}, "lowest_mixture_of_other_formulas": [{"formula": "Rh3Be2Si", "space_group": "P-3m1", "share_of_atoms": 0.429, "formation_energy_eV_per_atom": -0.863, "structure_is_by_analogy": true}, {"formula": "Rh3Si2", "space_group": "P-3m1", "share_of_atoms": 0.357, "formation_energy_eV_per_atom": -0.858, "structure_is_from": "the Materials Project"}, {"formula": "Rh2Si", "space_group": "Pnma", "share_of_atoms": 0.214, "formation_energy_eV_per_atom": -0.748, "structure_is_from": "the Materials Project"}], "energy_above_that_mixture_meV_per_atom": -38}, "notes_on_the_results": {"notes": ["The relaxed crystal is itself among the listed phases, one built by analogy with a form of Rh₄ZnSi₂.", "No lower state came from starting with parallel spins."]}, "run_times": {"relaxation_and_ground_state": ["The learned potential PET-MAD, first guess at the structure, which DFT may not use (7 atoms): 8 s on 4 vCPUs (Intel Xeon).", "r²SCAN single point, 5 runs (7 atoms): from 5 s (392 k-points, light settings) to 13 s (972 k-points) on 4 vCPUs (Intel Xeon), summing to 40 s.", "r²SCAN relaxation (7 atoms, 490 k-points, 7 steps): 17 s on 4 vCPUs (Intel Xeon).", "r²SCAN relaxation (7 atoms, 972 k-points, 4 steps): 6 s on 16 vCPUs (Intel Xeon).", "r²SCAN single point with band energies (7 atoms, 490 k-points, bands at 233 k-points): 17 s on 4 vCPUs (Intel Xeon).", "Together these used 7.1 vCPU-minutes."]}}